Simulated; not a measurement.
{"formula": "AuCl3", "space_group": "P2_1/c", "property": "relaxed structure and ground state", "method": {"name": "rVV10", "program": "VASP 6.6.1", "in_general": "The crystal is relaxed with density functional theory in VASP, a plane-wave PAW code, using rVV10, a nonlocal van der Waals functional, with spin. DFT starts from a learned potential's guess (PET-MAD or PET-OMat) where that lies near the starting structure, and from the starting structure too where the guess goes far. A few collinear magnetic orders are tried wherever a moment survives, and the relaxation keeps the starting symmetry unless such an order lowers it. All this is at 0 K, for perfectly ordered crystals, without zero-point energy, spin–orbit coupling or a Hubbard U. VASP gives the energies, forces and stresses, and our own optimiser moves the atoms and the cell, with the stress corrected for the finite cutoff."}, "structure": {"cell": {"a": 6.394, "b": 10.992, "c": 6.476, "beta": 114.27}, "sites": [["Au", "4e", 0.0411, 0.0896, 0.2416], ["Cl", "4e", 0.2019, 0.6592, 0.1], ["Cl", "4e", 0.2723, 0.008, 0.0616], ["Cl", "4e", 0.3516, 0.1772, 0.53]], "relaxed_in": "rVV10", "starting_structure": "a measured one from the Crystallography Open Database", "before_relaxation": {"space_group": "P2_1/c", "cell": {"a": 6.57, "b": 11.04, "c": 6.44, "beta": 113.3}, "sites": [["Au", "4e", 0.0415, 0.0868, 0.2337], ["Cl", "4e", 0.18, 0.662, 0.105], ["Cl", "4e", 0.258, 0.003, 0.059], ["Cl", "4e", 0.335, 0.169, 0.509]]}}, "values": {"volume_Å3_per_atom": 25.93, "density_g_per_cm3": 4.86, "formation_energy_eV_per_atom": -0.429, "band_gap_eV": 0.9, "least_direct_gap_eV": 0.99, "magnetic_order": "none"}, "measured": ["Measured at an unlisted temperature: a = 6.570 Å, b = 11.040 Å, c = 6.440 Å and β = 113.30° (Clark et al., Acta Crystallographica, 1958; COD 2310075). The relaxed volume is 3.3% smaller. In the measured cell, the relaxed fractional coordinates put every atom within 0.17 Å of its measured place. One Au atom's 4 nearest Cl in the measured crystal lie at a mean of 2.29 Å, and in the relaxed one the same atoms lie at a mean of 2.36 Å. Either the calculation or the measurement may be at fault, since published coordinates are often much less sure than the cell."], "notes_on_the_results": {"notes": ["Relaxed AuCl₃: space group P2_1/c, 16 atoms in the primitive cell, 25.93 Å³ per atom, 4.86 g/cm³", "Neighbours: Au has 4 Cl at 2.30 to 2.41 Å [AuCl₄ square, angles 85 to 93°]. Cl1 has 1 Au at 2.32 Å. Cl2 has 2 Au at 2.40 and 2.41 Å (95° apart). Cl3 has 1 Au at 2.30 Å. The shortest Au–Au distance is 3.55 Å.", "The strongest bonds, judged by their lengths, form separate Au₂Cl₆ groups, and the shortest contact between those is Cl–Cl at 3.30 Å.", "DFT ends in this structure both from the starting structure and from a learned potential's guess.", "Formation energy: −0.429 eV per atom, from fcc Au (space group Fm-3m) and Cl₂ molecules.", "Magnetism: no moments survive from a start with parallel spins.", "Band gap (rVV10): 0.90 eV, indirect, from the zone-boundary point k = (0.5, 0, 0) to a point near k = (0.56, 0, −0.36). The least direct gap is 0.99 eV, at a point near k = (0.56, 0, −0.21). Here k is in the reciprocal axes of the conventional cell."]}, "run_times": {"this_calculation": ["VASP, rVV10 single point, 2 runs (16 atoms, 12 k-points, spin-polarised, light settings): 76 s to 2.5 min each on 32 vCPUs (AMD EPYC).", "The learned potential PET-OMat, finite-difference Hessian to precondition DFT's relaxation, 4 runs (16 atoms): 9 to 12 s each on 4 vCPUs (AMD EPYC), summing to 40 s.", "VASP, rVV10 relaxation, 4 runs (16 atoms): from 2.6 min (12 k-points, 3 steps) to 6.6 min (12 k-points, 8 steps) on 32 vCPUs (AMD EPYC), summing to 19 min.", "VASP, rVV10 single point with band energies (16 atoms, 48 k-points, bands at 183 k-points): 8.3 min on 32 vCPUs (AMD EPYC).", "Together these used 17 vCPU-hours."]}}